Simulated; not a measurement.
{"step": "NH* → H* + N*", "covered_by": "O*, 13 in the cell, or 14.3 a nm²", "face": "CoAl(110)", "about": "Part of a network of reactions for the thermal atomic layer deposition of CoAl on itself. The slab was cut from the crystal at rev-vdW-DF2's lattice (a = 2.839 Å), and is 6.2 Å thick, with its lowest 50% of atoms held and Al and Co outermost. It's the face that NiAl and RhAl have lowest in rev-vdW-DF2, and its surface energy is 5% above that of CoAl's own lowest, (210), at the middle of the film's range of chemical potentials. In rev-vdW-DF2's tests of this slab with Cl, CO and an adatom, a finer k-mesh than the energies' moved an energy of adsorption by up to 0.02 eV (0.8%), a wider cell (where the site was the same) by 0.006 eV (0.3%), and more held layers by 0.04 eV (1.9%), where the percentages are of those energies' mean size. The clean slab has no moment in rev-vdW-DF2, but r²SCAN+rVV10 has a magnetic state that is 41 meV an atom lower, which isn't used.", "method": "Plane-wave PAW DFT in our DFT code. rev-vdW-DF2 made the structures and vibrations, from starts that learned potentials proposed, and r²SCAN+rVV10, optB88-vdW and RPBE are single points on those structures. optB88-vdW is close kin to rev-vdW-DF2, so their agreement shows little. RPBE has no dispersion, so it binds large fragments too weakly, to the slab and to each other. A star marks what is adsorbed. Energies are electronic, with no zero-point energy unless they say so. PET-MAD ran with D3 dispersion. The slab is Al32Co32, with its lowest 32 atoms held, in a cell of 0.91 nm² by 22.5 Å, with a dipole correction. Its k-mesh is 2×2 shifted for structures and 3×3 shifted for energies, which are extrapolated from a Gaussian smearing of 0.2 eV. Each energy had a search for lower electronic states. rev-vdW-DF2's also tested for a magnet, and the other methods have spin only where it found one. In a bond or a structure the slab's atoms are marked (s) and the layer's (l), and z is from the slab's highest atom under the layer alone. Atoms count as bonded within 1.22 times the sum of their covalent radii plus 0.1 Å, and hollows of different stacking aren't told apart. Wavenumbers are with the slab held still, so by the reduced mass the stretch of a bond to one of its atoms is too low, by up to about half where that atom is much the lighter. The layer is held still too, so the stretch of a heavy atom's bond to one of its light atoms can be several times too low. The layer's copies are spectators, and whatever the equation names is added to them. Every structure has that same count, which stay whole on the slab but are arranged anew, and its energy is taken against the layer alone, as its own search arranged it, which needn't be the lowest way. What is added can squeeze the spectators into the rest of a small cell, which can cost more than on a wide face at this coverage. Only a metal atom that is added, bare or in a complex, may bond to spectators, and not if one of its ligands is their like. Any other bond to one counts as another species, and so as another step. Whether such a layer would form, or last at a process's temperature, isn't tested here. Each reactant and product is at its lowest found, in a cell of its own with the whole layer.", "the_layer_alone_in_rev-vdW-DF2": {"copies_by_their_bonds": {"O to 2 Al and 1 Co": 8, "O to 2 Al and 2 Co": 3, "O to 2 Al and 4 Co": 1, "O to 1 Al and 2 Co": 1}, "copies_under_a_slab_atom": 1, "it_rebuilds_the_face": "It moves atoms of the slab by up to about 1.4 Å."}, "search": "The learned potential PET-MAD began 18 scans and 40 guesses with the bonds half made, tried tops in 64 further arrangements of the spectators, and refined the lowest.", "known_errors": ["Against 15 barriers of small molecules on Ru, Rh, Ir and NiAl, derived from measurements (three are those of functionals that match molecular beams, one of them RPBE), the mean absolute error was 0.41 eV (46% of the mean size) in rev-vdW-DF2, 0.50 (55%) in r²SCAN+rVV10, 0.35 (39%) in optB88-vdW and 0.16 (18%) in RPBE. On average rev-vdW-DF2 put the 7 from the gas 0.56 eV (77%) too low, the 5 splittings on the surface 0.29 eV (31%) too low and the 3 recombinations 0.28 eV (22%) too high. In rev-vdW-DF2, 29 differences between them of over 0.2 eV (0.87 on average) were 58% off, and 86% had the right sign. So rev-vdW-DF2 missed our pass mark (0.2 eV and 25%, with differences under 50% off and 85% right in sign). RPBE met it. Trends between faces are barely tested. No measured case had a halogen, a precursor or a large ligand, or was on Mo or a silicide.", "That check is of clean faces. Among spectators only two values were checked, water's binding among O on Ru and CO's barrier to burning among O on Rh (with 0.44 of a layer, against the measured 0.5), and the mean absolute error was 0.18 eV (20% of the mean size) in rev-vdW-DF2, 0.33 (37%) in r²SCAN+rVV10, 0.18 (21%) in optB88-vdW and 0.27 (30%) in RPBE. These are too few for a pass.", "A lower arrangement may exist. A fragment that is no step's reactant has seldom had such a start.", "Of 161 random states and tops on covered faces, a search twice as long from another seed found one lower by over 0.1 eV for 29 (18%), by 1.12 eV at most, and only a higher one for 25. It found one for 1 of the 2 that had none.", "In 14 random cases with no spin in the narrower cells, VASP's r²SCAN+rVV10 gave the saddles' heights over their two ends within 0.008 eV of this program's on average (1.0% of their mean size), and 0.04 eV at worst."], "outcome": "Its barrier is unknown, which doesn't show that the step is slow. At the top that was found, a spectator had reacted or been pushed off, or an atom of the slab had left its site. That may mean that the layer leaves it no room or reacts with it, or only that the search failed.", "reaction_energy_eV": {"covered": {"optB88-vdW": 0.52, "RPBE": 1.03, "signs": "agree"}, "clean": {"rev-vdW-DF2": -0.18, "r²SCAN+rVV10": -0.3, "optB88-vdW": -0.12, "RPBE": -0.02}}, "doubts": ["Some of these results are doubtful; see the notes after them."], "notes_on_the_results": {"doubts": ["NH*, with the layer, moves an atom of the slab by about 1.91 Å, so it doesn't simply lie on the face as that was cut.", "NH* has a moment, but r²SCAN+rVV10 would make the whole slab a magnet. So that method ran without spin, and its energy includes rev-vdW-DF2's change with spin, of -0.06 eV.", "In rev-vdW-DF2 3 of 5 starts of NH* didn't stay as they were. The lowest of those moved an atom of the surface by 2.1 Å, 0.02 eV above the given state.", "H*, with the layer, moves an atom of the slab by about 1.91 Å, so it doesn't simply lie on the face as that was cut.", "H* has a moment, but r²SCAN+rVV10 would make the whole slab a magnet. So that method ran without spin, and its energy includes rev-vdW-DF2's change with spin, of -0.21 eV.", "H* had the program's warning on its electronic state: unconfirmed state.", "N*, with the layer, moves an atom of the slab by about 1.87 Å, so it doesn't simply lie on the face as that was cut.", "N* has a moment, but r²SCAN+rVV10 would make the whole slab a magnet. So that method ran without spin, and its energy includes rev-vdW-DF2's change with spin, of -0.37 eV.", "In rev-vdW-DF2 1 of 2 starts of N* didn't stay as they were. The lowest of those moved an atom of the surface by 2.0 Å, 1.10 eV above the given state.", "The layer itself may not last. In rev-vdW-DF2 a structure of it in which one of the slab's atoms left its site lay 0.78 eV lower, and was set aside.", "The layer alone has a moment, but r²SCAN+rVV10 would make the whole slab a magnet. So that method ran without spin, and its energy includes rev-vdW-DF2's change with spin, of -0.18 eV."]}, "run_times": ["a search for a fragment's layers with the learned potential PET-MAD (80 atoms): 2,320 s on 16 vCPUs (AMD EPYC).", "anneals by molecular dynamics, and relaxations with a learned potential, and not DFT (77 atoms): 122 s on one shared H100.", "relaxations with a learned potential, and not DFT (77 atoms): 4 s on one shared H100.", "rev-vdW-DF2 relaxation of a slab in our DFT code, 5 runs (77 atoms): 44 to 185 s each on 16 vCPUs (AMD EPYC).", "rev-vdW-DF2 single point on a slab in our DFT code, with a search for lower electronic states, 6 runs (77 to 79 atoms): 31 to 1,612 s each on 16 vCPUs (AMD EPYC, Intel Xeon).", "a search for a fragment's poses with the learned potential PET-MAD (66 atoms): 89 s on 16 vCPUs (AMD EPYC).", "a search for a step's saddles with the learned potential PET-MAD, 2 runs (66 to 79 atoms): 512 to 798 s each on 16 vCPUs (AMD EPYC).", "a search for a fragment's poses among spectators with the learned potential PET-MAD (79 atoms): 814 s on 16 vCPUs (AMD EPYC).", "rev-vdW-DF2 search for a saddle and its ends in our DFT code, with the learned potential PET-MAD choosing the steps, 2 runs (79 atoms): 668 to 3,754 s each on 16 vCPUs (AMD EPYC, Intel Xeon).", "r²SCAN+rVV10 single point on a slab in our DFT code, with a search for lower electronic states, 2 runs (77 to 79 atoms): 102 to 157 s each on 16 vCPUs (AMD EPYC).", "optB88-vdW single point on a slab in our DFT code, with a search for lower electronic states, 2 runs (77 to 79 atoms): 226 to 306 s each on 16 vCPUs (AMD EPYC).", "RPBE single point on a slab in our DFT code, with a search for lower electronic states, 2 runs (77 to 79 atoms): 276 to 359 s each on 16 vCPUs (AMD EPYC, Intel Xeon).", "rev-vdW-DF2 force constants of an adsorbate by finite differences in our DFT code (79 atoms): 102 s on 16 vCPUs (AMD EPYC).", "rev-vdW-DF2 relaxation of a held top in our DFT code, with the learned potential PET-MAD choosing the steps (79 atoms): 1,923 s on 16 vCPUs (Intel Xeon)."]}